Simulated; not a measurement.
{"formula": "Sr3SbP", "space_group": "P2_1/c", "property": "electric field gradients and quadrupole couplings", "method": {"name": "r²SCAN+rVV10", "program": "dft", "known_error": "In our tests on 74 crystals, 83 quadrupole couplings of various elements lay typically 10% from the measured ones, and within 25% four times in five, though small ones can be far off."}, "notes": ["The gradients are for atoms at rest. Vzz is the tensor's principal value of largest size. A coupling is the size of eQVzz/h, for the isotope's tabulated quadrupole moment Q (Stone, IAEA, INDC(NDS)-0833, 2021). A site's number counts its element's sites in the structure's order.", "Spin–orbit coupling is left out, which can move the gradients at and beside Sb. In our tests it moved some heavy elements' by next to nothing, and Bi's in Bi₂Se₃ by over half.", "The remaining notes are on the crystal's structure and ground state.", "Without spin–orbit coupling, a narrow gap in r²SCAN+rVV10 of a compound of Sb, Te, Hg or Tl can be too wide as well as too narrow."], "caution": "Some of these results are doubtful; see the notes after them.", "values": {"sites": {"Sr1": {"Vzz_1e21_V_per_m2": 8.73, "asymmetry": 0.27, "isotope": "87Sr", "quadrupole_coupling_size_MHz": 64.4, "highest_NQR_line_MHz": 10.7}, "Sr2": {"Vzz_1e21_V_per_m2": 7.93, "asymmetry": 0.56, "isotope": "87Sr", "quadrupole_coupling_size_MHz": 58.5, "highest_NQR_line_MHz": 9.49}, "Sr3": {"Vzz_1e21_V_per_m2": -5.18, "asymmetry": 0.96, "isotope": "87Sr", "quadrupole_coupling_size_MHz": 38.2, "highest_NQR_line_MHz": 5.87}, "Sb": {"Vzz_1e21_V_per_m2": -3.62, "asymmetry": 0.75, "Vzz_axis": "at 43° to its shortest bond (to Sr)", "isotope": "121Sb", "quadrupole_coupling_size_MHz": 47.5, "highest_NQR_line_MHz": 13.1}, "P": {"Vzz_1e21_V_per_m2": 2.25, "asymmetry": 0.89}}}, "structure": {"cell": {"a": 9.192, "b": 8.461, "c": 8.864, "beta": 99.17}, "sites": [["Sr", "4e", 0.0508, -0.0024, 0.2191], ["Sr", "4e", 0.262, 0.6136, 0.081], ["Sr", "4e", 0.3689, 0.2051, 0.9814], ["Sb", "4e", 0.4115, 0.5655, 0.7637], ["P", "4e", 0.0586, 0.218, 0.5105]], "relaxed_in": "r²SCAN+rVV10", "starting_structure": "a calculated one from the Alexandria database"}, "ground_state": {"method": "r²SCAN+rVV10", "program": "dft", "energy_above_hull_meV_per_atom": 43, "magnetic_order": "none"}, "notes_on_the_results": {"notes": ["By Löwdin's projections, Sb's p orbital along the axis of Vzz holds 1.36 electrons, and the two across it 1.34 each on average. These counts move charge from anions to cations, so they compare only between sites with like neighbours, and to about 0.03 electron. In our tests an imbalance of under 0.2 electron followed the gradient poorly.", "Where the asymmetry is near 1, Vzz's sign and axis say little.", "The remaining notes are on the crystal's structure and ground state.", "The crystal lies 43 meV per atom above another structure of this formula, one built by analogy with a form of Ca₃SbP, in space group Pnma."]}, "run_times": {"this_property": ["r²SCAN+rVV10 single point with electric field gradients (20 atoms, 60 k-points): 19 s on 16 vCPUs (AMD EPYC).", "r²SCAN+rVV10 single point (20 atoms, 60 k-points): 25 s on 16 vCPUs (AMD EPYC).", "Together these used 12 vCPU-minutes."]}}